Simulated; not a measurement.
{"formula": "MnNi7As2", "space_group": "I4/mmm", "property": "magnetic moments under pressure", "method": {"name": "r²SCAN, from cells of slightly less and more volume with the shape and atoms relaxed, at 0 K", "program": "dft", "known_error": "In our tests of r²SCAN on three strongly magnetic metals, the net moment's fall with pressure was within 12% of the measured one in two of them, but three times too small in YFe₂, and in 29 crystals whose d ln m/d ln V was 1 or more, another meta-GGA found no magnetic order in half, and typically differed by a factor of two in the rest."}, "notes": ["The remaining notes are on the crystal's structure and ground state.", "r²SCAN can give a metal moments that are too large, or that the real one lacks, and can choose the wrong order."], "structure": {"cell": {"a": 3.624, "c": 18.891}, "sites": [["Mn", "2a", 0, 0, 0], ["Ni", "2b", 0, 0, 0.5], ["Ni", "4d", 0, 0.5, 0.25], ["Ni", "8g", 0, 0.5, 0.0932], ["As", "4e", 0, 0, 0.3293]], "relaxed_in": "r²SCAN", "starting_structure": "a calculated one from the Alexandria database"}, "values": {"log_moment_slope_with_log_volume": 1.52, "hydrostatic_bulk_modulus_GPa": 169}, "ground_state": {"method": "r²SCAN", "program": "dft", "energy_above_hull_meV_per_atom": 49, "magnetic_order": "antiferromagnetic"}, "notes_on_the_results": {"notes": ["With 2% less and more volume (steps of 0.02 in ln V), and the shape and atoms relaxed, in the same magnetic order, the pressure changes by +3.55 and −3.20 GPa, which is a bulk modulus of 169 GPa. Each 1% of volume changes a by 0.36% and c by 0.27%.", "The integral of the spin density's size, which is 0.59 μB per atom, changes by −2.79% when squeezed and by +3.29% when stretched, so d ln m/d ln V is 1.52."]}, "run_times": {"this_property": ["r²SCAN relaxation in a fixed cell, 5 runs (20 atoms, 392 k-points, spin-polarised): from 41 s (1 step) to 89 s (4 steps) on 16 vCPUs (AMD EPYC), summing to 5.4 min."]}}